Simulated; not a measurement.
{"formula": "GaGeAsS", "space_group": "P3m1", "property": "electronic permittivity and Born charges", "method": {"name": "HSE06 perturbation theory, with the ions held, on the structure from r²SCAN+rVV10", "program": "dft", "known_error": "In our tests of HSE06 on 19 crystals without moments, the electronic permittivity was typically 2% from the measured one, and at worst 35% too low."}, "notes": ["The indices and the reflectance, at normal incidence, hold well below the gap and above the vibrations, and the polarisability is by Clausius and Mossotti's relation. A single permittivity is a mean over directions, and the single index and the reflectance follow from the mean electronic permittivity. The principal indices are listed lowest first, and the birefringence is their spread.", "Tensors have x along a and y in the plane of a and b, and a Born tensor is that of the atom at its site's listed position, with a row for each direction of the field.", "The structure's stability wasn't tested in HSE06.", "The remaining notes are on the crystal's structure and ground state.", "The gap in r²SCAN+rVV10 is typically 20 to 30% too narrow, by our tests."], "caution": "Some of these results are doubtful; see the notes after them.", "values": {"electronic_permittivity": 8.05, "refractive_index": 2.84, "principal_refractive_indices": [2.48, 3.0, 3.0], "birefringence": 0.519, "reflectance_below_the_gap": 0.229, "electronic_polarisability_Å3_per_formula_unit": 15.5, "electronic_permittivity_tensor": [[9.0, 0, 0], [0, 9.0, 0], [0, 0, 6.15]], "born_charges_e": [{"site": "Ga", "mean": 2.1, "tensor": [[2.5, 0, 0], [0, 2.5, 0], [0, 0, 1.31]]}, {"site": "Ge", "mean": 0.88, "tensor": [[1.28, 0, 0], [0, 1.28, 0], [0, 0, 0.09]]}, {"site": "As", "mean": -0.88, "tensor": [[-1.2, 0, 0], [0, -1.2, 0], [0, 0, -0.26]]}, {"site": "S", "mean": -2.1, "tensor": [[-2.58, 0, 0], [0, -2.58, 0], [0, 0, -1.14]]}]}, "structure": {"cell": {"a": 3.701, "c": 7.781}, "sites": [["Ga", "1a", 0, 0, 0], ["Ge", "1a", 0, 0, 0.3117], ["As", "1b", "1/3", "2/3", 0.4587], ["S", "1c", "2/3", "1/3", 0.8719]], "relaxed_in": "r²SCAN+rVV10", "starting_structure": "a calculated one from the Alexandria database"}, "ground_state": {"method": "r²SCAN+rVV10", "program": "dft", "energy_above_hull_meV_per_atom": 42, "magnetic_order": "none"}, "notes_on_the_results": {"notes": ["Those differ slightly, which adds to the error of any difference between the runs, and can by itself fail a check.", "The field's first k-mesh was too coarse, so HSE06's response is from a finer one.", "Where the gap without exact exchange is narrow or closed, as it is here, HSE06's electronic permittivity can be far off."]}, "run_times": {"this_property": ["HSE06 single point (4 atoms, 108 k-points): 6 s on 16 vCPUs (AMD EPYC).", "HSE06 DFPT permittivity and Born charges with their ground state (4 atoms, 108 k-points): 2.0 min on 16 vCPUs (AMD EPYC).", "r²SCAN DFPT permittivity and Born charges with their ground state (4 atoms, 108 k-points): 89 s on 4 vCPUs (Intel Xeon).", "r²SCAN DFPT permittivity and Born charges with their ground state (4 atoms, 243 k-points, 1,125-point k-mesh for the density and further k-points of its own for the field's response): 82 s on 4 vCPUs (AMD EPYC).", "HSE06 DFPT permittivity and Born charges with their ground state (4 atoms, 450 k-points, further k-points of its own for the field's response): 1.9 min on 32 vCPUs (Intel Xeon).", "Together these used 1.7 vCPU-hours."]}}